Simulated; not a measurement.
{"formula": "Sc3IrIn3Si2", "space_group": "P-62m", "property": "Mössbauer parameters", "of": {"nucleus": "193Ir"}, "method": {"name": "r²SCAN", "program": "dft", "known_error": "These runs use's own PAW data, which differ from the ground state's."}, "notes": ["Spin–orbit coupling is left out, which can move the gradients at and beside Ir and In. In our tests it moved some heavy elements' by next to nothing, and Bi's in Bi₂Se₃ by over half."], "structure": {"cell": {"a": 7.002, "c": 4.139}, "sites": [["Sc", "3f", 0.4031, 0, 0], ["Ir", "1a", 0, 0, 0], ["In", "3g", 0.7458, 0, 0.5], ["Si", "2d", "1/3", "2/3", 0.5]], "relaxed_in": "r²SCAN", "starting_structure": "a guess, made by putting other elements into a known structure and scaling its cell"}, "values": {"sites": {"Ir": {"isomer_shift_mm_per_s": 0.19, "quadrupole_splitting_mm_per_s": 0.79, "Vzz_1e21_V_per_m2": 5.1, "asymmetry": 0, "Vzz_axis": "along c"}}}, "ground_state": {"method": "r²SCAN", "program": "dft", "energy_above_hull_meV_per_atom": 150, "magnetic_order": "none"}, "notes_on_the_results": {"notes": ["The parameters are for atoms at rest. Velocities are for the γ ray of 73 keV. The splitting has the sign of eQVzz, for the ground level's tabulated quadrupole moment Q of +751 mb (Stone, IAEA, INDC(NDS)-0833, 2021).", "By Löwdin's projections in the DFT code, Ir's d orbitals hold 8.18 electrons, and dxy + dx²−y² − (dxz + dyz)/2 − dz² is +0.07, with z along the axis of Vzz. These counts move charge from anions to cations, so they compare only between sites with like neighbours, and to about 0.03 electron. A positive imbalance makes Vzz more positive, but uneven p orbitals, which aren't counted, often outweigh it.", "The isomer shift is against Ir metal, from the density at the nucleus by a straight line that is fitted to the measured shifts of 7 sites. So few sites make the known error itself unsure, and five of them are complex ions, which we calculated in salts of our own choice."]}, "run_times": {"this_property": ["r²SCAN single point with electric field gradients (9 atoms, 2,880 k-points): 2.7 min on 4 vCPUs (Intel Xeon).", "r²SCAN single point with electric field gradients on a coarser k-mesh as a check (9 atoms, 1,215 k-points): 40 s on 4 vCPUs (Intel Xeon).", "r²SCAN single point (9 atoms, 588 k-points): 24 s on 4 vCPUs (AMD EPYC).", "Together these used 15 vCPU-minutes."]}}